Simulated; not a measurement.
{"series": "Responses to fields and strains: AlN with 4 Sc on cation sites, in a cell of 48 formula units, as a film", "what_changes": "the strain", "about": "These values are gathered from the members' own records, and the series may have further members that aren't given here. A pair of members is compared in the methods that have both. The methods disagree on it if two put it in opposite orders, each by more than any stated margin, and it's otherwise too close to tell if one is within that margin. Signs are counted likewise. A percentage is null where the mean size is within the margin. Agreement between methods doesn't show that they're right.", "quantities": [{"quantity": "the wurtzite phase's static permittivity along c", "methods_and_checks": ["DFT, for one domain at 0 K, from structures that the learned potential PET-MAD proposed. Each functional has its own relaxations. Against measurements, the static permittivity of stress-free cells in r²SCAN+rVV10 had errors of −35 to +15% (9 values) in AlN and its alloys."], "members": [{"member": "-3%", "r²SCAN+rVV10": 9.24, "r²SCAN": 9.28, "PBEsol": 9.84, "LDA": 9.6}, {"member": "-2%", "r²SCAN+rVV10": 9.46, "r²SCAN": 9.49, "PBEsol": 10.08, "LDA": 9.83}, {"member": "-1%", "r²SCAN+rVV10": 9.7, "r²SCAN": 9.73, "PBEsol": 10.35, "LDA": 10.1}, {"member": "0%", "r²SCAN+rVV10": 9.98, "r²SCAN": 10.01, "PBEsol": 10.67, "LDA": 10.41}, {"member": "1%", "r²SCAN+rVV10": 10.29, "r²SCAN": 10.31, "PBEsol": 11.04, "LDA": 10.77}, {"member": "2%", "r²SCAN+rVV10": 10.63, "r²SCAN": 10.63, "PBEsol": 11.46, "LDA": 11.19}, {"member": "3%", "r²SCAN+rVV10": 11.01, "r²SCAN": 10.99, "PBEsol": 11.94, "LDA": 11.67}], "agreement": {"margin": 0.05, "all methods": {"on_each_member's_sign": {"agree": 7, "disagree": 0}, "on_each_pair's_order": {"agree": 21, "disagree": 0}}, "r²SCAN against r²SCAN+rVV10": {"on_each_member's_sign": {"agree": 7, "disagree": 0}, "on_each_pair's_order": {"agree": 21, "disagree": 0}, "mean_difference": 0.0186, "mean_absolute_difference_as_percent_of_the_mean_size": 0.2, "mean_absolute_difference_in_changes_between_members_as_percent_of_their_mean_size": 3.0}, "PBEsol against r²SCAN+rVV10": {"on_each_member's_sign": {"agree": 7, "disagree": 0}, "on_each_pair's_order": {"agree": 21, "disagree": 0}, "mean_difference": 0.724, "mean_absolute_difference_as_percent_of_the_mean_size": 7.2, "mean_absolute_difference_in_changes_between_members_as_percent_of_their_mean_size": 18.3}, "LDA against r²SCAN+rVV10": {"on_each_member's_sign": {"agree": 7, "disagree": 0}, "on_each_pair's_order": {"agree": 21, "disagree": 0}, "mean_difference": 0.466, "mean_absolute_difference_as_percent_of_the_mean_size": 4.6, "mean_absolute_difference_in_changes_between_members_as_percent_of_their_mean_size": 16.5}}}, {"quantity": "the wurtzite phase's e33, in C/m²", "methods_and_checks": ["DFT, for one domain at 0 K, from structures that the learned potential PET-MAD proposed. Each functional has its own relaxations. Against measurements, the constants e of stress-free cells in r²SCAN+rVV10 had errors of −13 to +24% (14 values) in AlN and its alloys."], "members": [{"member": "-3%", "r²SCAN+rVV10": 1.11, "r²SCAN": 1.06, "PBEsol": 1.15, "LDA": 1.22}, {"member": "-2%", "r²SCAN+rVV10": 1.31, "r²SCAN": 1.26, "PBEsol": 1.36, "LDA": 1.43}, {"member": "-1%", "r²SCAN+rVV10": 1.52, "r²SCAN": 1.47, "PBEsol": 1.59, "LDA": 1.66}, {"member": "0%", "r²SCAN+rVV10": 1.75, "r²SCAN": 1.69, "PBEsol": 1.83, "LDA": 1.9}, {"member": "1%", "r²SCAN+rVV10": 1.99, "r²SCAN": 1.92, "PBEsol": 2.08, "LDA": 2.16}, {"member": "2%", "r²SCAN+rVV10": 2.22, "r²SCAN": 2.16, "PBEsol": 2.35, "LDA": 2.44}, {"member": "3%", "r²SCAN+rVV10": 2.49, "r²SCAN": 2.42, "PBEsol": 2.66, "LDA": 2.75}], "agreement": {"margin": 0.015, "all methods": {"on_each_member's_sign": {"agree": 7, "disagree": 0}, "on_each_pair's_order": {"agree": 21, "disagree": 0}}, "r²SCAN against r²SCAN+rVV10": {"on_each_member's_sign": {"agree": 7, "disagree": 0}, "on_each_pair's_order": {"agree": 21, "disagree": 0}, "mean_difference": -0.0586, "mean_absolute_difference_as_percent_of_the_mean_size": 3.3, "mean_absolute_difference_in_changes_between_members_as_percent_of_their_mean_size": 1.7}, "PBEsol against r²SCAN+rVV10": {"on_each_member's_sign": {"agree": 7, "disagree": 0}, "on_each_pair's_order": {"agree": 21, "disagree": 0}, "mean_difference": 0.09, "mean_absolute_difference_as_percent_of_the_mean_size": 5.1, "mean_absolute_difference_in_changes_between_members_as_percent_of_their_mean_size": 8.9}, "LDA against r²SCAN+rVV10": {"on_each_member's_sign": {"agree": 7, "disagree": 0}, "on_each_pair's_order": {"agree": 21, "disagree": 0}, "mean_difference": 0.167, "mean_absolute_difference_as_percent_of_the_mean_size": 9.4, "mean_absolute_difference_in_changes_between_members_as_percent_of_their_mean_size": 10.6}}}, {"quantity": "the wurtzite phase's d33 with its plane clamped, in pm/V", "methods_and_checks": ["DFT, for one domain at 0 K, from structures that the learned potential PET-MAD proposed. Each functional has its own relaxations. Against measurements, the constants d of stress-free cells in r²SCAN+rVV10 had errors of −22 to +28% (9 values) in AlN and its alloys."], "members": [{"member": "-3%", "r²SCAN+rVV10": 2.65, "r²SCAN": 2.56, "PBEsol": 2.96, "LDA": 2.99}, {"member": "-2%", "r²SCAN+rVV10": 3.38, "r²SCAN": 3.27, "PBEsol": 3.79, "LDA": 3.82}, {"member": "-1%", "r²SCAN+rVV10": 4.25, "r²SCAN": 4.11, "PBEsol": 4.8, "LDA": 4.82}, {"member": "0%", "r²SCAN+rVV10": 5.3, "r²SCAN": 5.12, "PBEsol": 6.04, "LDA": 6.05}, {"member": "1%", "r²SCAN+rVV10": 6.57, "r²SCAN": 6.34, "PBEsol": 7.58, "LDA": 7.58}, {"member": "2%", "r²SCAN+rVV10": 8.12, "r²SCAN": 7.84, "PBEsol": 9.56, "LDA": 9.56}, {"member": "3%", "r²SCAN+rVV10": 10.17, "r²SCAN": 9.79, "PBEsol": 12.29, "LDA": 12.3}], "agreement": {"margin": 0.05, "all methods": {"on_each_member's_sign": {"agree": 7, "disagree": 0}, "on_each_pair's_order": {"agree": 21, "disagree": 0}}, "r²SCAN against r²SCAN+rVV10": {"on_each_member's_sign": {"agree": 7, "disagree": 0}, "on_each_pair's_order": {"agree": 21, "disagree": 0}, "mean_difference": -0.201, "mean_absolute_difference_as_percent_of_the_mean_size": 3.5, "mean_absolute_difference_in_changes_between_members_as_percent_of_their_mean_size": 3.8}, "PBEsol against r²SCAN+rVV10": {"on_each_member's_sign": {"agree": 7, "disagree": 0}, "on_each_pair's_order": {"agree": 21, "disagree": 0}, "mean_difference": 0.94, "mean_absolute_difference_as_percent_of_the_mean_size": 16.3, "mean_absolute_difference_in_changes_between_members_as_percent_of_their_mean_size": 23.1}, "LDA against r²SCAN+rVV10": {"on_each_member's_sign": {"agree": 7, "disagree": 0}, "on_each_pair's_order": {"agree": 21, "disagree": 0}, "mean_difference": 0.954, "mean_absolute_difference_as_percent_of_the_mean_size": 16.5, "mean_absolute_difference_in_changes_between_members_as_percent_of_their_mean_size": 22.7}}}, {"quantity": "the wurtzite phase's thickness coupling kt², in %", "methods_and_checks": ["DFT, for one domain at 0 K, from structures that the learned potential PET-MAD proposed. Each functional has its own relaxations. Against measurements, the coupling of stress-free cells in r²SCAN+rVV10 had errors of −4 to +94% (7 values) in AlN and its alloys."], "members": [{"member": "-3%", "r²SCAN+rVV10": 3.5, "r²SCAN": 3.2, "PBEsol": 3.8, "LDA": 4.1}, {"member": "-2%", "r²SCAN+rVV10": 5.0, "r²SCAN": 4.7, "PBEsol": 5.5, "LDA": 5.9}, {"member": "-1%", "r²SCAN+rVV10": 7.0, "r²SCAN": 6.6, "PBEsol": 7.7, "LDA": 8.2}, {"member": "0%", "r²SCAN+rVV10": 9.5, "r²SCAN": 8.9, "PBEsol": 10.4, "LDA": 11.1}, {"member": "1%", "r²SCAN+rVV10": 12.5, "r²SCAN": 11.8, "PBEsol": 13.9, "LDA": 14.7}, {"member": "2%", "r²SCAN+rVV10": 16.1, "r²SCAN": 15.3, "PBEsol": 18.2, "LDA": 19.1}, {"member": "3%", "r²SCAN+rVV10": 20.6, "r²SCAN": 19.6, "PBEsol": 23.6, "LDA": 24.7}], "agreement": {"margin": 0.15, "all methods": {"on_each_member's_sign": {"agree": 7, "disagree": 0}, "on_each_pair's_order": {"agree": 21, "disagree": 0}}, "r²SCAN against r²SCAN+rVV10": {"on_each_member's_sign": {"agree": 7, "disagree": 0}, "on_each_pair's_order": {"agree": 21, "disagree": 0}, "mean_difference": -0.586, "mean_absolute_difference_as_percent_of_the_mean_size": 5.5, "mean_absolute_difference_in_changes_between_members_as_percent_of_their_mean_size": 4.3}, "PBEsol against r²SCAN+rVV10": {"on_each_member's_sign": {"agree": 7, "disagree": 0}, "on_each_pair's_order": {"agree": 21, "disagree": 0}, "mean_difference": 1.27, "mean_absolute_difference_as_percent_of_the_mean_size": 12.0, "mean_absolute_difference_in_changes_between_members_as_percent_of_their_mean_size": 15.2}, "LDA against r²SCAN+rVV10": {"on_each_member's_sign": {"agree": 7, "disagree": 0}, "on_each_pair's_order": {"agree": 21, "disagree": 0}, "mean_difference": 1.94, "mean_absolute_difference_as_percent_of_the_mean_size": 18.3, "mean_absolute_difference_in_changes_between_members_as_percent_of_their_mean_size": 19.9}}}, {"quantity": "the wurtzite phase's C33, in GPa", "methods_and_checks": ["DFT, for one domain at 0 K, from structures that the learned potential PET-MAD proposed. Each functional has its own relaxations. Against measurements, the stiffness of stress-free cells in r²SCAN+rVV10 had errors of −16 to +14% (19 values) in AlN and its alloys."], "members": [{"member": "-3%", "r²SCAN+rVV10": 418.0, "r²SCAN": 417.0, "PBEsol": 389.0, "LDA": 406.0}, {"member": "-2%", "r²SCAN+rVV10": 388.0, "r²SCAN": 387.0, "PBEsol": 359.0, "LDA": 375.0}, {"member": "-1%", "r²SCAN+rVV10": 359.0, "r²SCAN": 358.0, "PBEsol": 331.0, "LDA": 345.0}, {"member": "0%", "r²SCAN+rVV10": 330.0, "r²SCAN": 331.0, "PBEsol": 303.0, "LDA": 315.0}, {"member": "1%", "r²SCAN+rVV10": 302.0, "r²SCAN": 303.0, "PBEsol": 275.0, "LDA": 285.0}, {"member": "2%", "r²SCAN+rVV10": 274.0, "r²SCAN": 276.0, "PBEsol": 246.0, "LDA": 255.0}, {"member": "3%", "r²SCAN+rVV10": 245.0, "r²SCAN": 247.0, "PBEsol": 216.0, "LDA": 224.0}], "agreement": {"margin": 1.5, "all methods": {"on_each_member's_sign": {"agree": 7, "disagree": 0}, "on_each_pair's_order": {"agree": 21, "disagree": 0}}, "r²SCAN against r²SCAN+rVV10": {"on_each_member's_sign": {"agree": 7, "disagree": 0}, "on_each_pair's_order": {"agree": 21, "disagree": 0}, "mean_difference": 0.429, "mean_absolute_difference_as_percent_of_the_mean_size": 0.4, "mean_absolute_difference_in_changes_between_members_as_percent_of_their_mean_size": 2.1}, "PBEsol against r²SCAN+rVV10": {"on_each_member's_sign": {"agree": 7, "disagree": 0}, "on_each_pair's_order": {"agree": 21, "disagree": 0}, "mean_difference": -28.1, "mean_absolute_difference_as_percent_of_the_mean_size": 8.5, "mean_absolute_difference_in_changes_between_members_as_percent_of_their_mean_size": 1.4}, "LDA against r²SCAN+rVV10": {"on_each_member's_sign": {"agree": 7, "disagree": 0}, "on_each_pair's_order": {"agree": 21, "disagree": 0}, "mean_difference": -15.9, "mean_absolute_difference_as_percent_of_the_mean_size": 4.8, "mean_absolute_difference_in_changes_between_members_as_percent_of_their_mean_size": 5.2}}}]}